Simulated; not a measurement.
{"formula": "La2Pd3ZnAl4", "space_group": "P-4m2", "property": "optical response and colour of a metal", "method": {"name": "r²SCAN", "program": "dft", "known_error": "In our tests on 21 metals, its reflectance near 633 nm missed the measured one by 4 percentage points in the median, but by 19 to 28 in copper, TiN and AuAl₂, and in an earlier test by 38 in VN."}, "notes": ["The spectrum is that of independent particles, without local fields or spin–orbit coupling. The free electrons' damping isn't calculated, but taken as 0.1 eV. The transitions between bands are smeared by 0.1 eV, and their lifetimes, which would smooth peaks and dips, are left out.", "A reflectance is a flat surface's at normal incidence, and the colour is that of its mirror reflection in daylight. They and ε are means over polarisations. The film is free-standing and has that mean ε, and the sunlight is AM1.5G. The sphere is far smaller than the wavelength, and a value for a range is a mean over photon energy.", "r²SCAN misplaces the f levels of La, so the transitions from or to them are unreliable.", "The lowest plasmon is taken as the first energy at which ε₁ rises through zero with an ε₂ under 2, or under 5 if that zero is sharp. The strongest peak of energy loss can lie far higher. Over 8 eV ε₁ often grazes zero, so the plasmon can be many eV wide, and another zero could have counted. Its energy hasn't been tested against measurement."], "values": {"unscreened_plasma_energy_of_free_electrons_eV": 4.14, "least_unscreened_plasma_energy_over_polarisations_eV": 3.19, "polarisation_of_plasmon_and_onset": "across c", "lowest_plasmon_eV": 12.58, "interband_onset_eV": null, "reflectance_percent": {"450 nm": 52, "550 nm": 57, "633 nm": 61, "650 nm": 63}, "permittivity_at_633_nm": {"ε1": -7.3, "ε2": 13}, "interband_ε2": {"0.5 eV": 95, "0.75 eV": 43, "1 eV": 33, "1.25 eV": 25, "1.5 eV": 20, "2 eV": 13, "3 eV": 6.4, "5 eV": 7.2}, "plasmonic_quality_−ε1/ε2_at_633_nm": 0.57, "colour_CIELAB": {"L*": 80, "a*": 0, "b*": 6, "C*": 6}, "sunlight_absorbed_by_an_opaque_piece_percent": 36, "daylight_through_a_10_nm_film_percent": 34, "width_of_hyperbolic_range_eV": 0.0, "absorption_of_a_small_sphere_in_water_um2_per_um3": {"400 to 700 nm": 28, "700 to 1350 nm": 5.2}, "mean_interband_ε2_from_800_to_2500_nm": 37}, "structure": {"cell": {"a": 4.395, "c": 10.272}, "sites": [["La", "2g", 0, 0.5, 0.246], ["Pd", "1a", 0, 0, 0], ["Pd", "2g", 0, 0.5, 0.6256], ["Zn", "1b", 0.5, 0.5, 0], ["Al", "1c", 0.5, 0.5, 0.5], ["Al", "1d", 0, 0, 0.5], ["Al", "2g", 0, 0.5, 0.8703]], "relaxed_in": "r²SCAN", "starting_structure": "a calculated one from the Alexandria database"}, "ground_state": {"method": "r²SCAN", "program": "dft", "energy_above_hull_meV_per_atom": 33, "magnetic_order": "none"}, "notes_on_the_results": {"notes": ["The free electrons' plasma energy is 4.14 eV (4.5 across c and 3.2 along c). The plasmon is given for light polarised across c, where the crystal conducts best. That polarisation's ε₁ first rises through zero at 3.20 eV, but with an ε₂ of 5.1 that is too damped to count as a plasmon. The lowest zero that is sharp, or has little loss, is the plasmon at 12.58 eV.", "Up to 8 eV, the mean ε₂ of the transitions between bands has a local peak of 8.4 at 3.8 eV. For light polarised across c, the ε₂ of the transitions between bands is already over 1 at 0.3 eV, the lowest energy that is looked at, so no onset is given. A clear window, in which it stays under 1 just above the plasmon, is looked for only where the plasmon lies under 5 eV.", "At 633 nm, by axis, ε is −5.6 + 14i across c and −10 + 11i along c. Depending on the polarisation, it reflects 57% across c and 69% along c, a contrast of 11 points by the unrounded values.", "Between 0.5 and 5 eV, a small sphere of it in water absorbs with its most prominent peak at 3.04 eV, where its cross-section for each volume is 49 μm² per μm³ and ε is −2.0 + 5.4i for the polarisation that absorbs most. By 5 eV that cross-section has risen further, to 64. The sphere's plasmon needs ε₁ near −3.5 and a small ε₂.", "From 3.21 eV to 3.48 eV, ε₁ is negative for one polarisation and positive for another, and that is the widest of several such stretches. But to count as hyperbolic it has to be larger in size than ε₂ in both, and no such range is 0.05 eV wide. Within that stretch it comes nearest at 3.23 eV, where ε is 0.38 + 5.2i across c and −0.41 + 7.8i along c."]}, "run_times": {"this_property": ["r²SCAN single point with independent-particle optics (10 atoms, 294 k-points, 147-point k-mesh for the optics, 151 bands, k·p interpolation between the k-points): 1.7 min on 4 vCPUs (AMD EPYC)."]}}